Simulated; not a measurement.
{"series": "Exchange of Br in WBr4 with a co-reactant, in the gas", "what_changes": "the co-reactant", "about": "These values are gathered from the members' own records, and the series may have further members that aren't given here. A pair of members is compared in the methods that have both. The methods disagree on it if two put it in opposite orders, each by more than any stated margin, and it's otherwise too close to tell if one is within that margin. Signs are counted likewise. A percentage is null where the mean size is within the margin. Agreement between methods doesn't show that they're right.", "quantities": [{"quantity": "the reaction's enthalpy at 298 K, in kJ/mol", "methods_and_checks": ["Single points, in Gaussian bases, on PBE0-D3(BJ) structures, with shared vibrational and spin–orbit terms. CCSD(T) is in a triple-zeta basis, with MP2's correction to quadruple zeta. A member may never have been made. The check that follows covers only the members that are marked as within it. On 30 measured exchange enthalpies (nearly all the mean, per ligand, of replacing all of a centre's halides, methyls or hydrides with HF or water), ωB97M-V is off by a mean of 5 kJ/mol (11%), and passes the marks that were set beforehand."], "members": [{"member": "H2, which leaves H on the centre and gives H–Br", "ωB97M-V": 99.6, "PBE0-D3(BJ)": 108.0, "r²SCAN-D4": 117.1, "ωB97M(2)": 111.9, "CCSD(T)": 106.8}, {"member": "SiH4, which leaves H on the centre and gives SiH3–Br", "ωB97M-V": 28.8, "PBE0-D3(BJ)": 36.7, "r²SCAN-D4": 42.2, "ωB97M(2)": 40.6, "CCSD(T)": 36.0}, {"member": "NH3, which leaves NH2 on the centre and gives H–Br", "ωB97M-V": 42.6, "PBE0-D3(BJ)": 50.9, "r²SCAN-D4": 53.5, "ωB97M(2)": 51.4, "CCSD(T)": 47.5}], "agreement": {"margin": 4.0, "all methods": {"on_each_member's_sign": {"agree": 3, "disagree": 0}, "on_each_pair's_order": {"agree": 3, "disagree": 0}}, "PBE0-D3(BJ) against ωB97M-V": {"on_each_member's_sign": {"agree": 3, "disagree": 0}, "on_each_pair's_order": {"agree": 3, "disagree": 0}, "mean_difference": 8.2, "mean_absolute_difference_as_percent_of_the_mean_size": 14.4, "mean_absolute_difference_in_changes_between_members_as_percent_of_their_mean_size": 0.7}, "r²SCAN-D4 against ωB97M-V": {"on_each_member's_sign": {"agree": 3, "disagree": 0}, "on_each_pair's_order": {"agree": 3, "disagree": 0}, "mean_difference": 13.9, "mean_absolute_difference_as_percent_of_the_mean_size": 24.4, "mean_absolute_difference_in_changes_between_members_as_percent_of_their_mean_size": 9.3}, "ωB97M(2) against ωB97M-V": {"on_each_member's_sign": {"agree": 3, "disagree": 0}, "on_each_pair's_order": {"agree": 3, "disagree": 0}, "mean_difference": 11.0, "mean_absolute_difference_as_percent_of_the_mean_size": 19.2, "mean_absolute_difference_in_changes_between_members_as_percent_of_their_mean_size": 4.9}, "CCSD(T) against ωB97M-V": {"on_each_member's_sign": {"agree": 3, "disagree": 0}, "on_each_pair's_order": {"agree": 3, "disagree": 0}, "mean_difference": 6.43, "mean_absolute_difference_as_percent_of_the_mean_size": 11.3, "mean_absolute_difference_in_changes_between_members_as_percent_of_their_mean_size": 3.2}}}, {"quantity": "the saddle point's enthalpy over the separate reactants at 298 K, in kJ/mol", "methods_and_checks": ["Single points, in Gaussian bases, on PBE0-D3(BJ) structures, with shared vibrational and spin–orbit terms. CCSD(T) is in a triple-zeta basis, with MP2's correction to quadruple zeta. A member may never have been made. The check that follows covers only the members that are marked as within it. A check on 9 measured activation energies (of β-hydride elimination from alkyls of B, Al and Ga, and of the decay of SiH4, Si2H6 and GeH4) missed its marks, as only 5 gave a saddle in PBE0. With ωB97M-V added for such saddles, 9 of the same cases give one, and ωB97M-V is off by a mean of 10 kJ/mol (6.3%), and most on Si2H6, whose saddle lies under its products. Its changes between like molecules are 83% off, and too few are clear for a verdict. Any complex of the two reactants isn't calculated here. Where a Lewis acid meets a base such as NH3 or H2O, the barrier from their complex can be higher by 100 kJ/mol or more."], "members": [{"member": "H2, which leaves H on the centre and gives H–Br", "note": "PBE0-D3(BJ) gave no saddle here that could be followed down to both sides, so for this barrier the structures and vibrations of the saddle and the reactants are ωB97M-V's. Oxidative addition followed by reductive elimination, a common path on a centre with d electrons to spare, wasn't searched.", "ωB97M-V": 114.7, "PBE0-D3(BJ)": 100.1, "r²SCAN-D4": 106.5, "ωB97M(2)": 117.0, "CCSD(T)": 117.7}, {"member": "SiH4, which leaves H on the centre and gives SiH3–Br", "note": "Oxidative addition followed by reductive elimination, a common path on a centre with d electrons to spare, wasn't searched.", "ωB97M-V": 77.7, "PBE0-D3(BJ)": 61.0, "r²SCAN-D4": 69.3, "ωB97M(2)": 76.9, "CCSD(T)": 79.6}, {"member": "NH3, which leaves NH2 on the centre and gives H–Br", "ωB97M-V": 52.8, "PBE0-D3(BJ)": 51.5, "r²SCAN-D4": 56.4, "ωB97M(2)": 57.4, "CCSD(T)": 56.0}], "agreement": {"margin": 4.0, "all methods": {"on_each_member's_sign": {"agree": 3, "disagree": 0}, "on_each_pair's_order": {"agree": 3, "disagree": 0}}, "PBE0-D3(BJ) against ωB97M-V": {"on_each_member's_sign": {"agree": 3, "disagree": 0}, "on_each_pair's_order": {"agree": 3, "disagree": 0}, "mean_difference": -10.9, "mean_absolute_difference_as_percent_of_the_mean_size": 13.3, "mean_absolute_difference_in_changes_between_members_as_percent_of_their_mean_size": 24.9}, "r²SCAN-D4 against ωB97M-V": {"on_each_member's_sign": {"agree": 3, "disagree": 0}, "on_each_pair's_order": {"agree": 3, "disagree": 0}, "mean_difference": -4.33, "mean_absolute_difference_as_percent_of_the_mean_size": 8.2, "mean_absolute_difference_in_changes_between_members_as_percent_of_their_mean_size": 19.4}, "ωB97M(2) against ωB97M-V": {"on_each_member's_sign": {"agree": 3, "disagree": 0}, "on_each_pair's_order": {"agree": 3, "disagree": 0}, "mean_difference": 2.03, "mean_absolute_difference_as_percent_of_the_mean_size": 3.1, "mean_absolute_difference_in_changes_between_members_as_percent_of_their_mean_size": 8.7}, "CCSD(T) against ωB97M-V": {"on_each_member's_sign": {"agree": 3, "disagree": 0}, "on_each_pair's_order": {"agree": 3, "disagree": 0}, "mean_difference": 2.7, "mean_absolute_difference_as_percent_of_the_mean_size": 3.3, "mean_absolute_difference_in_changes_between_members_as_percent_of_their_mean_size": 2.1}}}]}